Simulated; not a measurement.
{"formula": "Mn5Ge3Br16", "space_group": "Cm", "property": "magnetic ordering temperature, exchange couplings and magnons", "method": {"name": "r²SCAN+U+rVV10 (U = 1.7 eV on Mn) fit to collinear orders' energies, with a classical Monte Carlo", "program": "The DFT code and UppASD 6.0.2", "known_error": "On oxides and fluorides with a U it was mostly too low, and came within a quarter of the measured ordering temperature for 7 of 9 in our first test but only 1 of 11 in a second, where it gave 0.1 to 2 times the measured one, and it was far too high for a ferromagnetic iodide."}, "notes": ["The couplings are from the energies of collinear orders, with the relaxed crystal held. 23 runs were made, in cells of up to 48 atoms. The k-meshes have 8 to 18 points.", "The Curie–Weiss temperature is much rougher than an ordering temperature, and can have the wrong sign where couplings compete.", "A coupling's neighbours are the number of such pairs that an atom of its first site has, on average.", "With the same couplings, quantum spins S would have mean-field and Curie–Weiss temperatures (S + 1)/S times as large as these classical ones.", "With a U the couplings and magnons may still be too strong. Classical spins order too low, which can hide that in the temperature.", "An element's sites are numbered as they come in the structure.", "The remaining notes are on the crystal's structure and ground state.", "In our tests on five chlorides and bromides, the gap in r²SCAN with a U was up to 1.5 eV too narrow.", "r²SCAN+U+rVV10 can choose the wrong magnetic order, or give one to a crystal that really has none."], "caution": "Some of these results are doubtful; see the notes after them.", "values": {"curie_temperature_K": 20, "mean_field_temperature_K": 48, "curie_weiss_temperature_K": -34, "model_keeps_the_order": true, "magnon_bandwidth_meV": 6.3, "mean_spins_with_what_they_induce_μB": {"Mn1": 5.0, "Mn2": 5.0, "Mn3": 5.0, "Mn4": 5.0}, "chief_couplings": [{"pair": "Mn4–Mn4", "distance_Å": 3.87, "neighbours": 1, "spins": "parallel", "J_meV": 1.16}, {"pair": "Mn4–Mn4", "distance_Å": 3.96, "neighbours": 1, "spins": "parallel", "J_meV": 0.75}, {"pair": "Mn3–Mn4", "distance_Å": 3.93, "neighbours": 2, "spins": "parallel", "J_meV": 0.71}, {"pair": "Mn2–Mn4", "distance_Å": 4.91, "neighbours": 2, "spins": "opposed", "J_meV": -4.14}, {"pair": "Mn2–Mn4", "distance_Å": 4.93, "neighbours": 2, "spins": "opposed", "J_meV": -3.69}, {"pair": "Mn1–Mn3", "distance_Å": 4.94, "neighbours": 2, "spins": "opposed", "J_meV": -4.25}, {"pair": "Mn1–Mn4", "distance_Å": 6.65, "neighbours": 2, "spins": "opposed", "J_meV": -0.57}]}, "structure": {"cell": {"a": 13.675, "b": 7.831, "c": 12.456, "beta": 90.31}, "sites": [["Mn", "2a", 0, 0, 0], ["Mn", "2a", 0.1632, 0, 0.2623], ["Mn", "2a", 0.4958, 0, 0.7588], ["Mn", "4b", 0.414, 0.2471, 0.4989], ["Ge", "2a", 0.6603, 0, 0.5004], ["Ge", "4b", 0.2464, 0.2475, 0.9998], ["Br", "2a", 0.1574, 0, 0.8723], ["Br", "2a", 0.3247, 0, 0.1337], ["Br", "2a", 0.3383, 0, 0.627], ["Br", "2a", 0.4912, 0, 0.3753], ["Br", "2a", 0.6634, 0, 0.8675], ["Br", "2a", 0.8364, 0, 0.6171], ["Br", "2a", 0.8395, 0, 0.1226], ["Br", "2a", 0.9961, 0, 0.3799], ["Br", "4b", 0.073, 0.2564, 0.6286], ["Br", "4b", 0.0823, 0.2377, 0.1312], ["Br", "4b", 0.251, 0.2477, 0.375], ["Br", "4b", 0.4175, 0.2529, 0.8768]], "relaxed_in": "r²SCAN+U+rVV10 (U = 1.7 eV on Mn)", "starting_structure": "a calculated one from the Alexandria database"}, "ground_state": {"method": "r²SCAN+U+rVV10", "program": "dft", "energy_above_hull_meV_per_atom": 23, "magnetic_order": "ferrimagnetic"}, "notes_on_the_results": {"notes": ["They are fitted to E = −Σ J e·e over pairs of unit vectors, so a positive J favours parallel spins. There are 16 couplings, out to 7.4 Å, which take in those of longer bonds. Of the couplings, 9 are too small to tell from none, and taken as none. The fit misses the energies by 0.21 meV per spin, where those energies span 10 meV per spin. With only 7 of the couplings it misses by 0.33, so the others may be standing in for something else, and the results are rough.", "All of one atom's couplings add up to: Mn1 +9.65, Mn2 +15.7, Mn3 +9.93, Mn4 +11.0 meV. In such a sum each counts as positive where it favours this order. In the model, parallel spins lie 10 meV per spin above this order, with the structure held.", "In the model this order is stable against every small turn, so no spiral, canting or other order lies lower.", "In one direction its order has next to no stiffness, since its layers or chains are hardly coupled or since couplings cancel, and a lone layer or chain of such spins never quite orders. So the Monte Carlo's figure is only an estimate: the temperature at which the order spreads across the finite sample that was simulated, or across one of its layers. Whether and where the real crystal orders would depend on its anisotropy and on quantum fluctuations, which are left out. In a ferrimagnet the Curie–Weiss temperature describes only the susceptibility far above the transition, and says little about the transition itself.", "The magnons are from linear spin-wave theory without anisotropy, and some spins twist almost freely, at least in one direction, so no stiffness is given for the long waves."]}, "run_times": {"this_property": ["r²SCAN+U+rVV10 single point, 23 runs (spin-polarised): from 14 s (24 atoms, 18 k-points) to 81 s (48 atoms, 12 k-points) on 16 vCPUs (Intel Xeon), summing to 11 min.", "UppASD, classical Heisenberg Monte Carlo temperature scan with the model's ground state and spin waves (5 spins and 12 couplings per cell, supercells of some thousands of spins): 29 s on 16 vCPUs (Intel Xeon).", "Together these used 3.2 vCPU-hours."]}}